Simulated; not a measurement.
{"formula": "K3MnS3", "space_group": "P2_1/c", "property": "relaxed structure and formation energy", "method": {"name": "r²SCAN+rVV10", "program": "dft"}, "notes": ["A learned potential took the relaxation's first steps, and DFT finished it. No distortion of lower symmetry was looked for, except any that an order of spins or orbitals brings, so the crystal may be unstable against one.", "The hull is built from a list of measured and predicted phases of these elements, in the same method. Most of those were relaxed by a learned potential and then loosely by DFT, which in a few left the potential's cell as it was.", "In our tests the cohesive energies of 22 transition metals missed by 0.4 eV per atom on average, and a compound carries its elements' errors in proportion.", "A label such as K1 counts that element's sites, in the structure's order.", "The formation energy is relative to bcc K, antiferromagnetic δ-Mn (lower in r²SCAN+rVV10 than its usual form) and orthorhombic S₈.", "Our list of phases has no other structure of this formula, so none was compared.", "Without a U, the gap in r²SCAN+rVV10 of a compound with moments on an open d shell can be several times too narrow.", "r²SCAN+rVV10 can choose the wrong magnetic order, or give one to a crystal that really has none."], "caution": "Some of these results are doubtful; see the notes after them.", "structure": {"cell": {"a": 7.508, "b": 12.634, "c": 10.101, "beta": 127.88}, "sites": [["K", "4e", 0.1002, 0.1345, 0.4739], ["K", "4e", 0.1319, 0.0801, 0.8864], ["K", "4e", 0.3808, 0.6851, 0.5713], ["Mn", "4e", 0.4383, 0.0563, 0.3458], ["S", "4e", 0.1507, 0.1727, 0.1886], ["S", "4e", 0.3869, 0.5444, 0.2712], ["S", "4e", 0.3905, 0.6171, 0.8846]], "relaxed_in": "r²SCAN+rVV10", "before_relaxation": {"source": "a guess, made by putting other elements into another crystal's structure, and relaxing or resizing it with learned potentials", "space_group": "P2_1/c", "cell": {"a": 7.757, "b": 12.718, "c": 10.24, "beta": 128}, "sites": [["K", "4e", 0.1094, 0.1308, 0.4714], ["K", "4e", 0.1363, 0.0812, 0.8874], ["K", "4e", 0.3742, 0.6872, 0.5739], ["Mn", "4e", 0.4353, 0.0565, 0.3419], ["S", "4e", 0.1566, 0.1737, 0.1888], ["S", "4e", 0.3862, 0.5429, 0.2667], ["S", "4e", 0.387, 0.6142, 0.8864]]}}, "values": {"formation_energy_eV_per_atom": -1.254, "energy_above_hull_meV_per_atom": 30, "cohesive_energy_eV_per_atom": 3.46, "band_gap_eV": 0.47, "gap_is_direct": false, "least_direct_gap_eV": 0.51, "density_g_per_cm3": 2.36, "volume_Å3_per_atom": 27.01, "magnetic_order": "antiferromagnetic", "kind_of_order_is_decided_in_this_method": true, "net_moment_μB_per_formula_unit": 0.0, "dimensions_of_bonding": 3, "is_polar": false, "nearest_neighbours_Å": {"Mn–S": 2.25, "K–S": 3.11}, "neighbours": {"K1": "5 S at 3.11 to 3.29 Å", "K2": "6 S (4 at 3.14 to 3.20 and 2 at 3.65 to 3.76 Å), 3 K (1 at 3.66, 1 at 3.73 and 1 at 3.76 Å) and 2 Mn at 3.72 and 3.80 Å", "K3": "6 S at 3.16 to 3.54 Å and 1 Mn at 3.44 Å [1 more S at 3.96 Å]", "Mn": "4 S at 2.25 to 2.31 Å and 1 Mn at 3.01 Å [MnS₄ tetrahedron, angles 99 to 124°]", "S1": "1 Mn at 2.27 Å and 7 K at 3.13 to 3.76 Å", "S2": "1 Mn at 2.25 Å and 6 K at 3.11 to 3.54 Å", "S3": "2 Mn at 2.29 and 2.31 Å (81° apart) and 4 K (1 at 3.15, 2 at 3.16 and 1 at 3.24 Å)"}, "lowest_mixture_of_other_formulas": [{"formula": "K2MnS2", "space_group": "Ibam", "share_of_atoms": 0.714, "formation_energy_eV_per_atom": -1.351, "structure_is_from": "the Materials Project"}, {"formula": "K2S2", "space_group": "P-62m", "share_of_atoms": 0.286, "formation_energy_eV_per_atom": -1.119, "structure_is_from": "the Materials Project"}], "energy_above_that_mixture_meV_per_atom": 30}, "notes_on_the_results": {"notes": ["Through its 4 S, Mn shares an edge with 1 Mn. That count leaves out K.", "Against the structure on which the magnetic orders were first compared, the lowest one's relaxation strains the crystal by up to 2.6% and shifts atoms by up to 0.12 Å.", "The band gap is indirect, from the zone-boundary point k = (0, 0, 0.5) to the zone-boundary point k = (0.5, 0, 0). The least direct gap lies at the zone-boundary point k = (0.5, 0, 0). Here k is in the reciprocal axes of the conventional cell."], "on_the_method": {"known_error": "On compounds with a large volume per atom in our tests, it missed measured formation enthalpies by 0.06 eV per atom and volumes by 1.7% on average. Its competing phases and elements may have used any of our builds. Put on one zero, their energies agreed within 0.13 meV per atom in nine of ten, but about one magnetic run in fifty ended in another state."}}, "run_times": {"relaxation_and_ground_state": ["The learned potential PET-OMat, first guess at the structure, which DFT may not use (28 atoms): 8 s on 4 vCPUs (Intel Xeon).", "r²SCAN+rVV10 single point, 20 runs (spin-polarised): from 28 s (28 atoms, 72 k-points, light settings) to 83 s (28 atoms, 120 k-points) on 16 vCPUs (Intel Xeon), summing to 20 min.", "r²SCAN+rVV10 relaxation, 3 runs (spin-polarised): from 1.8 min (28 atoms, 36 k-points, 6 steps) to 3.3 min (28 atoms, 60 k-points, 7 steps) on 16 vCPUs (Intel Xeon), summing to 6.9 min.", "r²SCAN+rVV10 single point with band energies, 3 runs (28 atoms, 72 k-points, spin-polarised): from 1.7 min (bands at 27 k-points) to 2.3 min (bands at 95 k-points) on 16 vCPUs (Intel Xeon), summing to 5.9 min.", "Together these used 8.7 vCPU-hours."]}}